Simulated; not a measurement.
{"formula": "V2Co9Zn", "space_group": "P4/mmm", "property": "orbital make-up of the electronic states", "method": {"name": "r²SCAN, with Löwdin's projections of the states", "program": "our DFT code", "known_error": "In our tests on 61 crystals, our DFT code and VASP agreed within 0.05 eV on a centre and 1 point on a share nine times in ten, but another choice of orbitals often changes a share by 10 to 60% of itself, and typically moves a centre by 0.1 eV, or by 0.3 for an early metal's d and 0.7 for a metal's p."}, "notes": ["Our DFT code projects the states on free atoms' orbitals, made orthogonal by Löwdin's method, and our own script averages over energy, so counts and shares are approximate.", "A shell's centre is the mean energy of the middle 80% of its filled states, over all its element's atoms, and its marks are the means around their 10% and 90% points. Its count includes its share of the bonds, so a formally empty shell has one too.", "In our tests against measurement (in arXiv:1505.05245 and arXiv:2007.11150), r²SCAN put the d states of Zn and Cd 1.6 to 3.2 eV too high.", "Energies are from the Fermi level, and states are counted down to −12 eV, or −17 for V 3d and Zn 3d. A shell may have gaps between its marks, so its centre is a mean and needn't be a level. Weight in a distant band can pull a mark far out, and the centre too.", "Densities of states are of both spins, and are converged to about 5%, except beside narrow peaks and in dips. Those at the Fermi level are averaged over about 0.1 eV, so beside a steep edge they take in its tail.", "The rest of the states lies in shells that aren't named, such as most elements' outer s, or in no orbital, as between the atoms. Most metals' empty p shells aren't projected on, so their neighbours' counts and shares take in part of that weight.", "The remaining notes are on the crystal's structure and ground state.", "r²SCAN puts the magnetic metals Cr, Fe and Co too low in energy beside many of their compounds, so one that has been made can seem unstable, most of all where that element is among its competing phases.", "r²SCAN can give a metal moments that are too large, or that the real one lacks, and can choose the wrong order."], "values": {"filled_shells": {"V 3d": {"electrons_per_atom": 3.9, "centre_eV": -2.83, "lower_mark_eV": -4.8, "upper_mark_eV": -0.9}, "Co 3d": {"electrons_per_atom": 7.8, "centre_eV": -2.62, "lower_mark_eV": -4.5, "upper_mark_eV": -0.8}, "Zn 3d": {"electrons_per_atom": 9.9, "centre_eV": -7.78, "lower_mark_eV": -8.0, "upper_mark_eV": -6.9}}, "states_at_the_fermi_level_per_eV_per_atom": 0.79, "mean_states_per_eV_per_atom_in_ranges_from_the_fermi_level": {"−1.5 to 0 eV": 1.05, "−0.3 to 0 eV": 0.8, "0 to 0.3 eV": 0.81, "0 to 1.5 eV": 1.3}, "shares_at_the_fermi_level_percent": {"Co 3d": 86, "V 3d": 7, "the rest": 7}, "states_at_the_fermi_level_per_eV_per_atom_of_its_element": {"V 3d": 0.34, "Co 3d": 0.91, "Zn 3d": 0.013}}, "structure": {"cell": {"a": 3.594, "c": 10.26}, "sites": [["V", "2g", 0, 0, 0.3332], ["Co", "1c", 0.5, 0.5, 0], ["Co", "2e", 0, 0.5, 0.5], ["Co", "2h", 0.5, 0.5, 0.3328], ["Co", "4i", 0, 0.5, 0.1682], ["Zn", "1a", 0, 0, 0]], "relaxed_in": "r²SCAN", "starting_structure": "a calculated one from the Alexandria database"}, "ground_state": {"method": "r²SCAN", "program": "our DFT code", "energy_above_hull_meV_per_atom": 80, "magnetic_order": "ferrimagnetic"}, "notes_on_the_results": {"notes": ["Within 1.5 eV of the Fermi level the density of states, per eV and atom and averaged over about 0.1 eV, is highest (2.02) at +0.90 eV. It stays above half of that from +0.48 to +1.43 eV. Within 1.5 eV of the Fermi level it is lowest (0.69) at −0.45 eV."]}, "run_times": {"this_property": ["Our DFT code, r²SCAN single point with density of states (12 atoms, 400 k-points, 2,268-point k-mesh for the density of states, spin-polarised): 94 s on 16 vCPUs (Intel Xeon)."]}}